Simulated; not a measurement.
{"formula": "Ca8Ga2Al", "space_group": "C2/m", "property": "orbital make-up of the electronic states", "method": {"name": "r²SCAN, with Löwdin's projections of the states", "program": "our DFT code", "known_error": "In our tests on 61 crystals, our DFT code and VASP agreed within 0.05 eV on a centre and 1 point on a share nine times in ten, but another choice of orbitals often changes a share by 10 to 60% of itself, and typically moves a centre by 0.1 eV, or by 0.3 for an early metal's d and 0.7 for a metal's p."}, "notes": ["Our DFT code projects the states on free atoms' orbitals, made orthogonal by Löwdin's method, and our own script averages over energy, so counts and shares are approximate.", "A shell's centre is the mean energy of the middle 80% of its filled states, over all its element's atoms, and its marks are the means around their 10% and 90% points. Its count includes its share of the bonds, so a formally empty shell has one too.", "Energies are from the Fermi level, and states are counted down to −17 eV. A shell may have gaps between its marks, so its centre is a mean and needn't be a level. Weight in a distant band can pull a mark far out, and the centre too.", "Densities of states are of both spins, and are converged to about 5%, except beside narrow peaks and in dips. Those at the Fermi level are averaged over about 0.1 eV, so beside a steep edge they take in its tail.", "The rest of the states lies in shells that aren't named, such as most elements' outer s, or in no orbital, as between the atoms. Most metals' empty p shells aren't projected on, so their neighbours' counts and shares take in part of that weight.", "The empty d shell of Ca is projected on for the shares, and not for the counts.", "The d shell of Ca is wide enough to take in part of the neighbours' states, so its weight at the Fermi level can be too high."], "caution": "The crystal's structure or ground state is in some doubt; see the notes after the results.", "structure": {"cell": {"a": 18.551, "b": 5.315, "c": 7.462, "beta": 110.75}, "sites": [["Ca", "4i", 0.0989, 0, 0.4546], ["Ca", "4i", 0.1706, 0, 0.9589], ["Ca", "4i", 0.3021, 0, 0.6966], ["Ca", "4i", 0.4708, 0, 0.2142], ["Ga", "4i", 0.3204, 0, 0.3065], ["Al", "2a", 0, 0, 0]], "relaxed_in": "r²SCAN", "starting_structure": "a calculated one from the Alexandria database"}, "values": {"filled_shells": {"Ga 4s": {"electrons_per_atom": 1.6, "centre_eV": -5.85, "lower_mark_eV": -6.3, "upper_mark_eV": -3.6}, "Ga 4p": {"electrons_per_atom": 3.9, "centre_eV": -1.19, "lower_mark_eV": -2.4, "upper_mark_eV": -0.5}, "Al 3p": {"electrons_per_atom": 3.7, "centre_eV": -1.16, "lower_mark_eV": -2.4, "upper_mark_eV": -0.5}}, "states_at_the_fermi_level_per_eV_per_atom": 0.28, "mean_states_per_eV_per_atom_in_ranges_from_the_fermi_level": {"−1.5 to 0 eV": 0.71, "−0.3 to 0 eV": 0.23, "0 to 0.3 eV": 0.39, "0 to 1.5 eV": 0.83}, "shares_at_the_fermi_level_percent": {"Ca 3d": 64, "Ga 4p": 8, "Al 3p": 4, "the rest": 23}, "states_at_the_fermi_level_per_eV_per_atom_of_its_element": {"Ca 3d": 0.25, "Ga 4s": 0.004, "Ga 4p": 0.13, "Al 3p": 0.13}}, "ground_state": {"method": "r²SCAN", "program": "our DFT code", "energy_above_hull_meV_per_atom": 7, "magnetic_order": "ferromagnetic", "kind_of_order_is_decided_in_this_method": false}, "notes_on_the_results": {"notes": ["Within 1.5 eV of the Fermi level the density of states, per eV and atom and averaged over about 0.1 eV, is highest (1.47) at −0.65 eV. It stays above half of that from −1.03 to −0.43 eV. Within 1.5 eV of the Fermi level it is lowest (0.22) at −0.20 eV.", "The remaining notes are on the crystal's structure and ground state.", "The magnetic order is undecided, since no order with opposed spins was tried. DFT often gives a metal weak moments that the real one lacks, so this one's may not be real."]}, "run_times": {"this_property": ["Our DFT code, r²SCAN single point with density of states, 4 runs (11 atoms, 245 k-points, 1,690-point k-mesh for the density of states, spin-polarised): 2.9 to 4.0 min each on 16 vCPUs (AMD EPYC), summing to 13 min.", "Of these, the runs added for the analysis of the shells (methods run: r²SCAN) used 1.9 vCPU-hours.", "Of these, the runs added for the analysis of the Fermi level (methods run: r²SCAN) used 98 vCPU-minutes.", "A calculation may also rest on runs that weren't added for it."]}}